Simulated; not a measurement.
{"formula": "CsLaP4O12", "space_group": "P2_1", "property": "relaxed structure and ground state", "method": {"name": "rVV10", "program": "VASP 6.6.1", "in_general": "The crystal is relaxed with density functional theory in VASP, a plane-wave PAW code, using rVV10, a nonlocal van der Waals functional, with spin. DFT starts from a learned potential's guess (PET-MAD or PET-OMat) where that lies near the starting structure, and from the starting structure too where the guess goes far. A few collinear magnetic orders are tried wherever a moment survives, and the relaxation keeps the starting symmetry unless such an order lowers it. All this is at 0 K, for perfectly ordered crystals, without zero-point energy, spin–orbit coupling or a Hubbard U. VASP gives the energies, forces and stresses, and our own optimiser moves the atoms and the cell, with the stress corrected for the finite cutoff."}, "structure": {"cell": {"a": 7.277, "b": 9.361, "c": 8.874, "beta": 99.25}, "sites": [["Cs", "2a", 0.1716, 0.0004, 0.1737], ["La", "2a", 0.2976, 0.8383, 0.6948], ["P", "2a", 0.1441, 0.4654, 0.5461], ["P", "2a", 0.1919, 0.4091, 0.2259], ["P", "2a", 0.4171, 0.6084, 0.066], ["P", "2a", 0.4369, 0.2336, 0.6312], ["O", "2a", 0.0095, 0.8674, 0.8194], ["O", "2a", 0.0356, 0.8836, 0.4854], ["O", "2a", 0.1458, 0.6041, 0.6303], ["O", "2a", 0.2254, 0.4956, 0.3883], ["O", "2a", 0.2254, 0.5371, 0.1093], ["O", "2a", 0.2975, 0.3654, 0.6501], ["O", "2a", 0.3415, 0.2973, 0.232], ["O", "2a", 0.3361, 0.0945, 0.5954], ["O", "2a", 0.3592, 0.6772, 0.9146], ["O", "2a", 0.4232, 0.7844, 0.4642], ["O", "2a", 0.4245, 0.003, 0.9129], ["O", "2a", 0.4554, 0.7362, 0.1914]], "relaxed_in": "rVV10", "starting_structure": "a measured one from the Crystallography Open Database", "before_relaxation": {"space_group": "P2_1", "cell": {"a": 7.218, "b": 9.254, "c": 8.864, "beta": 99.38}, "sites": [["Cs", "2a", 0.174, 0, 0.1749], ["La", "2a", 0.2978, 0.8346, 0.6973], ["P", "2a", 0.1474, 0.459, 0.544], ["P", "2a", 0.1946, 0.411, 0.2282], ["P", "2a", 0.4168, 0.6121, 0.0731], ["P", "2a", 0.4393, 0.2267, 0.6251], ["O", "2a", 0.005, 0.8675, 0.8175], ["O", "2a", 0.0374, 0.8892, 0.489], ["O", "2a", 0.1624, 0.5924, 0.6349], ["O", "2a", 0.2231, 0.4913, 0.3886], ["O", "2a", 0.2305, 0.54, 0.117], ["O", "2a", 0.2875, 0.3465, 0.6333], ["O", "2a", 0.3433, 0.3007, 0.2329], ["O", "2a", 0.3521, 0.0841, 0.5941], ["O", "2a", 0.3567, 0.6851, 0.9257], ["O", "2a", 0.423, 0.7828, 0.4651], ["O", "2a", 0.4263, 0.0062, 0.9106], ["O", "2a", 0.4607, 0.7361, 0.1993]]}}, "values": {"volume_Å3_per_atom": 16.57, "density_g_per_cm3": 3.27, "formation_energy_eV_per_atom": -2.523, "band_gap_eV": 4.94, "least_direct_gap_eV": 4.96, "magnetic_order": "none"}, "measured": ["Measured at an unlisted temperature: a = 7.218 Å, b = 9.254 Å, c = 8.864 Å and β = 99.38° (Sun et al., Acta Crystallographica E, 2004; COD 2203259). The relaxed volume is 2.1% larger. In the measured cell, the relaxed fractional coordinates put every atom within 0.22 Å of its measured place."], "notes_on_the_results": {"notes": ["Relaxed CsLaP₄O₁₂: space group P2_1, 36 atoms in the primitive cell, 16.57 Å³ per atom, 3.27 g/cm³", "Neighbours: Cs has 10 O at 3.05 to 3.84 Å [1 more O at 3.98 Å]. La has 8 O at 2.42 to 2.63 Å. P1, P2, P3 and P4 have 4 O at 1.49 to 1.65 Å. O1 has 1 P at 1.51 Å, 1 La at 2.54 Å and 2 Cs at 3.41 and 3.68 Å. O2, O3, O7 and O11 have 1 P at 1.50 to 1.51 Å, 1 La at 2.48 to 2.63 Å and 1 Cs at 3.05 to 3.27 Å. O4 and O6 have 2 P at 1.62 to 1.64 Å (130 to 140° apart). O5 and O12 have 2 P at 1.63 to 1.65 Å (130 to 132° apart) and 1 Cs at 3.21 to 3.53 Å. O8 and O10 have 1 P at 1.50 Å, 1 La at 2.42 to 2.59 Å and 1 Cs at 3.54 to 3.84 Å. O9 has 1 P at 1.49 Å and 1 La at 2.45 Å. The shortest Cs–P distance is 3.66 Å.", "Formation energy: −2.523 eV per atom, from bcc Cs (space group Im-3m), double hcp La (space group P6_3/mmc), black P (space group Cmce; measured enthalpies usually start from red P or else from white P, which lies higher) and O₂ molecules.", "Magnetism: no moments survive from a start with parallel spins.", "Band gap (rVV10): 4.94 eV, indirect, from the zone-boundary point k = (0.5, 0, −0.5) to Γ. The least direct gap is 4.96 eV, at Γ. Here k is in the reciprocal axes of the conventional cell."]}, "run_times": {"this_calculation": ["The learned potential PET-MAD, first guess at the structure, which DFT may not use (36 atoms): 20 s on 4 vCPUs (AMD EPYC).", "VASP, rVV10 single point, 2 runs (36 atoms): 3.0 min (12 k-points, spin-polarised, light settings) and 6.9 min (40 k-points) on 32 vCPUs (Intel Xeon).", "The learned potential PET-OMat, finite-difference Hessian to precondition DFT's relaxation (36 atoms): 20 s on 4 vCPUs (Intel Xeon).", "VASP, rVV10 relaxation (36 atoms, 12 k-points, 4 steps): 11 min on 32 vCPUs (Intel Xeon).", "VASP, rVV10 single point with band energies (36 atoms, 16 k-points, bands at 89 k-points): 13 min on 32 vCPUs (Intel Xeon).", "Together these used 18 vCPU-hours."]}}